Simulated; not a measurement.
{"material": "amorphous Ta₀.₇In₀.₃O₂.₂ on GaN", "family": "amorphous insulators on GaN and silicon carbide", "design": {"channel": "GaN", "host": "Ta", "guest": "In", "share": 0.3, "nitrogen": 0}, "what": "one cell of amorphous Ta₀.₇In₀.₃O₂.₂", "formula": "In9Ta21O66", "method": "Quenched from the melt with the learned potential PET-MAD, which also gave the vibrations, and relaxed with its cell in r²SCAN (our DFT code). The gap with vibrations is from one snapshot, so its difference from the gap at rest is noisy. A gap is at Γ. It passes over one filled level for every 20 anions, and up to as many empty ones that are spread over fewer than ten atoms. The optical permittivity is from r²SCAN in VASP.", "check_against_measurements": {"summary": "Barriers for holes were compared with 18 photoemission values from three groups, mostly of simple oxides on GaN. A change of insulator within one group's values was 0.63 eV off, against 1.03 eV for predicting no change, but among the metal oxides alone it was hardly better than predicting no change. Barriers for electrons failed the same check (1.6 eV off, no better than no change), and oxynitrides, the interface's own dipole and the other properties are unchecked.", "properties": {"barrier for holes": {"bar": "missed, with an error in a change of 0.63 eV, where 0.5 was allowed and predicting no change gives 1.03", "least_change_taken_as_resolved": "0.65 eV"}}, "failed": {"barrier for electrons": "an error in a change of 1.63 eV, against a bar of 0.50 and 1.60 for predicting no change"}}, "known_limit": "Against 12 measured cases on GaN and SiC, ten of this method's conduction edges were within about 0.8 eV, as often high as low. MgO's was about 3 eV too low, and that of an oxide of Al and Ti 1.5 eV too high. So a change in the barrier for electrons between insulators was no better than predicting none.", "caveats": ["By our own rule, a cell is partly crystallised if its cations' strongest Bragg peak is over half a perfect crystal's. Glassy ones have 0.15 to 0.4 of it, and some lie between.", "The hybrid's gaps of these glasses can miss those of real films by about 2 eV either way. Silica's is 9.9 eV against a measured 8.9 (Afanas'ev and Stesmans, 2000), and MgO's barriers on GaN are 2.3 eV for holes and 0.1 for electrons, against a measured 1.2 and 2.8 (Supardan and colleagues, 2019)."], "quench_ps": 14.4, "partly_crystallised": false, "density_g_cm3": 6.735, "optical_permittivity_zz": 3.701, "gap_ev": {"r2scan": 3.86, "hse06": 4.927, "dielectric_dependent_pbe0": 5.881, "dielectric_dependent_pbe0_with_vibrations": 5.381}, "cations": {"In": {"anions_around": 5.333, "median_bond_angstrom": 2.124}, "Ta": {"anions_around": 5.429, "median_bond_angstrom": 1.935}}, "largest_force_left_ev_angstrom": 0.055, "structure_from_learned_potential": {"lattice_angstrom": [[11.366, 0.0, 0.0], [0.0, 11.366, 0.0], [0.0, 0.0, 11.366]], "sites_fractional": [["In", 0.6118, 0.2134, 0.4522], ["O", 0.1833, 0.0317, 0.3201], ["O", 0.7026, 0.5978, 0.3664], ["O", 0.8936, 0.8423, 0.0025], ["Ta", 0.9814, 0.1887, 0.8496], ["Ta", 0.4948, 0.9708, 0.2955], ["Ta", 0.6648, 0.1777, 0.9167], ["Ta", 0.6136, 0.6604, 0.056], ["O", 0.0167, 0.1828, 0.6871], ["O", 0.5109, 0.0113, 0.142], ["O", 0.1595, 0.5005, 0.8201], ["Ta", 0.8514, 0.6477, 0.326], ["O", 0.9029, 0.5175, 0.2476], ["O", 0.5656, 0.395, 0.4544], ["O", 0.3334, 0.6424, 0.7545], ["Ta", 0.4765, 0.4053, 0.5996], ["Ta", 0.4128, 0.7713, 0.8169], ["O", 0.3512, 0.1201, 0.8282], ["In", 0.612, 0.4593, 0.2827], ["O", 0.7585, 0.1124, 0.4878], ["O", 0.5013, 0.7463, 0.5183], ["O", 0.3795, 0.9719, 0.4412], ["O", 0.7644, 0.6712, 0.9211], ["O", 0.3843, 0.2031, 0.0664], ["O", 0.158, 0.6247, 0.5765], ["In", 0.4048, 0.0226, 0.9863], ["O", 0.1019, 0.4786, 0.3802], ["O", 0.4704, 0.139, 0.3495], ["Ta", 0.7707, 0.1939, 0.1744], ["In", 0.4076, 0.069, 0.6646], ["In", 0.3138, 0.7234, 0.1465], ["O", 0.0134, 0.0483, 0.9236], ["O", 0.2692, 0.649, 0.3311], ["O", 0.2744, 0.2566, 0.2996], ["In", 0.347, 0.784, 0.4379], ["In", 0.8816, 0.5662, 0.6309], ["O", 0.1687, 0.8415, 0.1627], ["Ta", 0.1221, 0.6329, 0.4108], ["O", 0.3589, 0.892, 0.7289], ["O", 0.4039, 0.8366, 0.2665], ["Ta", 0.0273, 0.2961, 0.5597], ["O", 0.7709, 0.8614, 0.5389], ["O", 0.0541, 0.3115, 0.9211], ["O", 0.6666, 0.2608, 0.0623], ["O", 0.9022, 0.3953, 0.5706], ["O", 0.4992, 0.2302, 0.6006], ["Ta", 0.3262, 0.3266, 0.1535], ["O", 0.154, 0.3853, 0.1404], ["O", 0.1506, 0.3882, 0.6048], ["O", 0.7722, 0.0631, 0.0455], ["O", 0.9845, 0.9582, 0.1649], ["O", 0.3608, 0.5047, 0.5419], ["Ta", 0.2427, 0.5176, 0.6765], ["O", 0.5732, 0.047, 0.9019], ["Ta", 0.795, 0.9716, 0.4179], ["Ta", 0.2967, 0.1224, 0.3996], ["O", 0.6865, 0.5383, 0.1299], ["O", 0.8169, 0.8129, 0.2687], ["O", 0.5696, 0.2875, 0.8476], ["O", 0.9148, 0.258, 0.1596], ["O", 0.2244, 0.0025, 0.0105], ["O", 0.0289, 0.2454, 0.4061], ["O", 0.0264, 0.7241, 0.2973], ["O", 0.6974, 0.2818, 0.2961], ["O", 0.564, 0.501, 0.6948], ["Ta", 0.8044, 0.9123, 0.1229], ["O", 0.5736, 0.7759, 0.7618], ["Ta", 0.0831, 0.8951, 0.3082], ["In", 0.3891, 0.2877, 0.8748], ["Ta", 0.6718, 0.5966, 0.7869], ["O", 0.934, 0.6375, 0.4726], ["Ta", 0.0883, 0.9225, 0.0249], ["O", 0.5437, 0.6125, 0.9094], ["O", 0.7877, 0.4873, 0.7767], ["O", 0.9906, 0.5573, 0.9879], ["Ta", 0.9395, 0.6934, 0.9134], ["O", 0.2167, 0.607, 0.0475], ["O", 0.9598, 0.9594, 0.4043], ["Ta", 0.6169, 0.824, 0.6006], ["O", 0.6289, 0.9228, 0.3736], ["O", 0.2657, 0.1493, 0.554], ["O", 0.7242, 0.6756, 0.6481], ["O", 0.3054, 0.3996, 0.9873], ["O", 0.4509, 0.4101, 0.2083], ["O", 0.5623, 0.9744, 0.6202], ["In", 0.0176, 0.3679, 0.2641], ["O", 0.9563, 0.6752, 0.7564], ["O", 0.3534, 0.384, 0.7235], ["Ta", 0.1464, 0.4773, 0.9872], ["O", 0.3928, 0.8227, 0.9728], ["O", 0.1673, 0.8248, 0.437], ["O", 0.6719, 0.8198, 0.0876], ["O", 0.0878, 0.7879, 0.9279], ["O", 0.8169, 0.1967, 0.8429], ["O", 0.7776, 0.0426, 0.2563], ["O", 0.4802, 0.653, 0.1427]]}, "structure_after_r2scan": {"lattice_angstrom": [[11.552, 0.023, -0.337], [0.023, 11.08, -0.249], [-0.337, -0.249, 11.359]], "sites_fractional": [["In", 0.6121, 0.2177, 0.4501], ["O", 0.1854, 0.0472, 0.337], ["O", 0.7101, 0.6069, 0.3785], ["O", 0.899, 0.842, 0.9992], ["Ta", 0.9792, 0.1811, 0.8385], ["Ta", 0.4997, 0.9685, 0.2765], ["Ta", 0.6685, 0.174, 0.9025], ["Ta", 0.595, 0.6755, 0.0599], ["O", 0.013, 0.1686, 0.678], ["O", 0.5149, 0.9976, 0.1229], ["O", 0.1609, 0.5066, 0.8316], ["Ta", 0.8562, 0.6578, 0.3404], ["O", 0.897, 0.5292, 0.2489], ["O", 0.5542, 0.3982, 0.4595], ["O", 0.3377, 0.6255, 0.768], ["Ta", 0.4601, 0.3999, 0.5982], ["Ta", 0.4407, 0.7501, 0.7993], ["O", 0.355, 0.1094, 0.8162], ["In", 0.6053, 0.4716, 0.2957], ["O", 0.7476, 0.1042, 0.486], ["O", 0.5107, 0.7373, 0.4966], ["O", 0.3583, 0.0136, 0.5175], ["O", 0.7744, 0.6593, 0.9163], ["O", 0.3944, 0.2033, 0.0628], ["O", 0.1714, 0.645, 0.5944], ["In", 0.4011, 0.0219, 0.975], ["O", 0.1191, 0.4928, 0.368], ["O", 0.4757, 0.1193, 0.3538], ["Ta", 0.7616, 0.2043, 0.171], ["In", 0.458, 0.0454, 0.6822], ["In", 0.2995, 0.7181, 0.1959], ["O", 0.0181, 0.0451, 0.9215], ["O", 0.2788, 0.6675, 0.369], ["O", 0.3015, 0.2555, 0.301], ["In", 0.3466, 0.8213, 0.4902], ["In", 0.8913, 0.532, 0.6272], ["O", 0.1601, 0.8443, 0.1781], ["Ta", 0.1281, 0.6458, 0.43], ["O", 0.3836, 0.8543, 0.6843], ["O", 0.3751, 0.8726, 0.3033], ["Ta", 0.0285, 0.2777, 0.5464], ["O", 0.7869, 0.8319, 0.5065], ["O", 0.0522, 0.3101, 0.9121], ["O", 0.6554, 0.2591, 0.0518], ["O", 0.8877, 0.3592, 0.5552], ["O", 0.478, 0.2207, 0.5821], ["Ta", 0.3294, 0.3256, 0.1562], ["O", 0.1568, 0.3684, 0.1384], ["O", 0.0996, 0.4193, 0.6145], ["O", 0.7686, 0.0653, 0.0373], ["O", 0.9856, 0.9705, 0.1676], ["O", 0.3368, 0.4888, 0.5423], ["Ta", 0.2313, 0.5117, 0.6848], ["O", 0.5759, 0.0419, 0.8646], ["Ta", 0.794, 0.9649, 0.407], ["Ta", 0.2935, 0.1416, 0.4259], ["O", 0.659, 0.551, 0.1391], ["O", 0.8241, 0.8212, 0.2657], ["O", 0.5679, 0.2842, 0.8338], ["O", 0.8975, 0.276, 0.1512], ["O", 0.2301, 0.9914, 0.0193], ["O", 0.0119, 0.2513, 0.3848], ["O", 0.0251, 0.7356, 0.3178], ["O", 0.6863, 0.2904, 0.2942], ["O", 0.55, 0.5021, 0.6968], ["Ta", 0.8144, 0.9191, 0.1175], ["O", 0.597, 0.7565, 0.7423], ["Ta", 0.0825, 0.9099, 0.3217], ["In", 0.3918, 0.2854, 0.8736], ["Ta", 0.6824, 0.585, 0.7814], ["O", 0.948, 0.6246, 0.4821], ["Ta", 0.0899, 0.9225, 0.0311], ["O", 0.5488, 0.6199, 0.9026], ["O", 0.7847, 0.4626, 0.7638], ["O", 0.9926, 0.5491, 0.9967], ["Ta", 0.9433, 0.6829, 0.9152], ["O", 0.2156, 0.5987, 0.078], ["O", 0.9579, 0.9783, 0.4076], ["Ta", 0.6404, 0.7943, 0.5794], ["O", 0.631, 0.9103, 0.3543], ["O", 0.2043, 0.2201, 0.5304], ["O", 0.7382, 0.6485, 0.6378], ["O", 0.3025, 0.3936, 0.9869], ["O", 0.4424, 0.4321, 0.2109], ["O", 0.601, 0.9522, 0.6156], ["In", 0.018, 0.3797, 0.2562], ["O", 0.9588, 0.652, 0.7599], ["O", 0.3415, 0.3746, 0.722], ["Ta", 0.1477, 0.4714, 0.9924], ["O", 0.4206, 0.8358, 0.936], ["O", 0.1659, 0.8457, 0.4545], ["O", 0.6818, 0.8219, 0.0794], ["O", 0.0905, 0.7797, 0.9376], ["O", 0.8152, 0.1908, 0.8343], ["O", 0.7759, 0.0504, 0.2508], ["O", 0.4674, 0.7049, 0.1427]]}, "run_times": ["r²SCAN and HSE06 on the channel's crystal in our DFT code (4 atoms): 11 s on 16 vCPUs (Intel Xeon).", "melt, quench and vibrations of the glass with PET-MAD, 6 runs (96 atoms): 2,368 to 2,606 s each on 4 vCPUs (AMD EPYC).", "r²SCAN relaxation of the glass in our DFT code, 6 runs (96 atoms): 243 to 528 s each on 16 vCPUs (AMD EPYC).", "levels of the glass in our DFT code, once with HSE06 and twice with dielectric-dependent PBE0, 6 runs (96 atoms): 219 to 619 s each on 16 vCPUs (AMD EPYC, Intel Xeon).", "melt and quench of the insulator on the channel with PET-MAD, 10 runs (286 atoms): 1,297 to 4,021 s each on 16 vCPUs (AMD EPYC).", "r²SCAN relaxation of the stack in our DFT code, 10 runs (376 atoms): 356 to 1,114 s each on 16 vCPUs (AMD EPYC, Intel Xeon)."]}